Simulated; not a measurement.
{"series": "Ions by the loss of vinyl from GeMeₙ(vinyl), in the gas", "what_changes": "the number of Me ligands, n", "about": "These values are gathered from the members' own records, and the series may have further members that aren't given here. A pair of members is compared in the methods that have both. The methods disagree on it if two put it in opposite orders, each by more than any stated margin, and it's otherwise too close to tell if one is within that margin. Signs are counted likewise. A percentage is null where the mean size is within the margin. Agreement between methods doesn't show that they're right.", "quantities": [{"quantity": "the threshold at 0 K of dissociative attachment, with the electron on what is lost, in eV", "methods_and_checks": ["A threshold is the least energy that an electron has to bring for the parts at rest, with no barrier or resonance calculated, and a negative one means that the step gives out energy. Single points in PySCF, in a triple-zeta basis with diffuse functions (quadruple zeta for CCSD(T)), on ωB97X-D3(BJ) structures, with a shared spin–orbit shift and, unless the value is vertical, zero-point energy. A member may never have been made. Each ion has the lowest form that any start reached. Other isomers weren't searched for, and may lie lower. Thresholds of attachment aren't checked against measurements."], "members": [{"member": "e⁻ + Ge(vinyl) → Ge + C2H3⁻", "note": "One determinant may give only part of the spin–orbit lowering of the free Ge, so thresholds that produce it may be too high.", "ωB97M-V": 2.31, "PBE0-D3(BJ)": 2.49, "r²SCAN-D4": 2.47, "B2GP-PLYP-D3(BJ)": 2.46, "CCSD(T)": 2.32}, {"member": "e⁻ + GeMe(vinyl) → GeMe + C2H3⁻", "ωB97M-V": 2.48, "PBE0-D3(BJ)": 2.6, "r²SCAN-D4": 2.53, "B2GP-PLYP-D3(BJ)": 2.63, "CCSD(T)": 2.54}, {"member": "e⁻ + GeMe2(vinyl) → GeMe2 + C2H3⁻", "note": "GeMe2 keeps 1 imaginary mode, of up to 65i cm⁻¹, which pushing the atoms that way didn't remove.", "ωB97M-V": 1.7, "PBE0-D3(BJ)": 2.0, "r²SCAN-D4": 2.02, "B2GP-PLYP-D3(BJ)": 1.9, "CCSD(T)": 1.81}, {"member": "e⁻ + GeMe3(vinyl) → GeMe3 + C2H3⁻", "ωB97M-V": 3.08, "PBE0-D3(BJ)": 3.14, "r²SCAN-D4": 3.03, "B2GP-PLYP-D3(BJ)": 3.2, "CCSD(T)": 3.18}], "agreement": {"margin": 0.05, "all methods": {"on_each_member's_sign": {"agree": 4, "disagree": 0}, "on_each_pair's_order": {"agree": 6, "disagree": 0}}, "PBE0-D3(BJ) against ωB97M-V": {"on_each_member's_sign": {"agree": 4, "disagree": 0}, "on_each_pair's_order": {"agree": 6, "disagree": 0}, "mean_difference": 0.165, "mean_absolute_difference_as_percent_of_the_mean_size": 6.9, "mean_absolute_difference_in_changes_between_members_as_percent_of_their_mean_size": 18.1}, "r²SCAN-D4 against ωB97M-V": {"on_each_member's_sign": {"agree": 4, "disagree": 0}, "on_each_pair's_order": {"agree": 6, "disagree": 0}, "mean_difference": 0.12, "mean_absolute_difference_as_percent_of_the_mean_size": 6.1, "mean_absolute_difference_in_changes_between_members_as_percent_of_their_mean_size": 28.3}, "B2GP-PLYP-D3(BJ) against ωB97M-V": {"on_each_member's_sign": {"agree": 4, "disagree": 0}, "on_each_pair's_order": {"agree": 6, "disagree": 0}, "mean_difference": 0.155, "mean_absolute_difference_as_percent_of_the_mean_size": 6.5, "mean_absolute_difference_in_changes_between_members_as_percent_of_their_mean_size": 5.6}, "CCSD(T) against ωB97M-V": {"on_each_member's_sign": {"agree": 4, "disagree": 0}, "on_each_pair's_order": {"agree": 6, "disagree": 0}, "mean_difference": 0.07, "mean_absolute_difference_as_percent_of_the_mean_size": 2.9, "mean_absolute_difference_in_changes_between_members_as_percent_of_their_mean_size": 7.9}}}, {"quantity": "the threshold at 0 K of dissociative ionisation, in eV", "methods_and_checks": ["A threshold is the least energy that an electron has to bring for the parts at rest, with no barrier or resonance calculated, and a negative one means that the step gives out energy. Single points in PySCF, in a triple-zeta basis with diffuse functions (quadruple zeta for CCSD(T)), on ωB97X-D3(BJ) structures, with a shared spin–orbit shift and, unless the value is vertical, zero-point energy. A member may never have been made. Each ion has the lowest form that any start reached. Other isomers weren't searched for, and may lie lower. The check that follows covers only the members that are marked as within it. On 16 measured thresholds of dissociative ionisation (of halomethanes, three hydrides and three carbonyls), ωB97M-V is off by a mean of 0.25 eV (2.1%), which passes the limit of 3% that was set beforehand, as do its trends."], "members": [{"member": "e⁻ + Ge(vinyl) → Ge⁺ + C2H3 + 2 e⁻", "ωB97M-V": 10.67, "PBE0-D3(BJ)": 10.83, "r²SCAN-D4": 10.89, "B2GP-PLYP-D3(BJ)": 10.78, "CCSD(T)": 10.78}, {"member": "e⁻ + GeMe(vinyl) → GeMe⁺ + C2H3 + 2 e⁻", "ωB97M-V": 10.08, "PBE0-D3(BJ)": 10.14, "r²SCAN-D4": 10.11, "B2GP-PLYP-D3(BJ)": 10.18, "CCSD(T)": 10.22}, {"member": "e⁻ + GeMe2(vinyl) → GeMe2⁺ + C2H3 + 2 e⁻", "ωB97M-V": 10.24, "PBE0-D3(BJ)": 10.25, "r²SCAN-D4": 10.2, "B2GP-PLYP-D3(BJ)": 10.31, "CCSD(T)": 10.43}, {"member": "e⁻ + GeMe3(vinyl) → GeMe3⁺ + C2H3 + 2 e⁻", "ωB97M-V": 10.01, "PBE0-D3(BJ)": 9.93, "r²SCAN-D4": 9.86, "B2GP-PLYP-D3(BJ)": 10.06, "CCSD(T)": 10.17}], "agreement": {"margin": 0.05, "all methods": {"on_each_member's_sign": {"agree": 4, "disagree": 0}, "on_each_pair's_order": {"agree": 5, "disagree": 0, "too_close_to_tell": 1}}, "PBE0-D3(BJ) against ωB97M-V": {"on_each_member's_sign": {"agree": 4, "disagree": 0}, "on_each_pair's_order": {"agree": 6, "disagree": 0}, "mean_difference": 0.0375, "mean_absolute_difference_as_percent_of_the_mean_size": 0.8, "mean_absolute_difference_in_changes_between_members_as_percent_of_their_mean_size": 36.0}, "r²SCAN-D4 against ωB97M-V": {"on_each_member's_sign": {"agree": 4, "disagree": 0}, "on_each_pair's_order": {"agree": 6, "disagree": 0}, "mean_difference": 0.015, "mean_absolute_difference_as_percent_of_the_mean_size": 1.1, "mean_absolute_difference_in_changes_between_members_as_percent_of_their_mean_size": 55.1}, "B2GP-PLYP-D3(BJ) against ωB97M-V": {"on_each_member's_sign": {"agree": 4, "disagree": 0}, "on_each_pair's_order": {"agree": 6, "disagree": 0}, "mean_difference": 0.0825, "mean_absolute_difference_as_percent_of_the_mean_size": 0.8, "mean_absolute_difference_in_changes_between_members_as_percent_of_their_mean_size": 9.8}, "CCSD(T) against ωB97M-V": {"on_each_member's_sign": {"agree": 4, "disagree": 0}, "on_each_pair's_order": {"agree": 5, "disagree": 0, "too_close_to_tell": 1}, "mean_difference": 0.15, "mean_absolute_difference_as_percent_of_the_mean_size": 1.5, "mean_absolute_difference_in_changes_between_members_as_percent_of_their_mean_size": 12.1}}}, {"quantity": "the threshold at 0 K of dissociative attachment, with the electron on what remains, in eV", "methods_and_checks": ["A threshold is the least energy that an electron has to bring for the parts at rest, with no barrier or resonance calculated, and a negative one means that the step gives out energy. Single points in PySCF, in a triple-zeta basis with diffuse functions (quadruple zeta for CCSD(T)), on ωB97X-D3(BJ) structures, with a shared spin–orbit shift and, unless the value is vertical, zero-point energy. A member may never have been made. Each ion has the lowest form that any start reached. Other isomers weren't searched for, and may lie lower. Thresholds of attachment aren't checked against measurements."], "members": [{"member": "e⁻ + Ge(vinyl) → Ge⁻ + C2H3", "ωB97M-V": 1.86, "PBE0-D3(BJ)": 1.7, "r²SCAN-D4": 1.5, "B2GP-PLYP-D3(BJ)": 1.9, "CCSD(T)": 1.71}, {"member": "e⁻ + GeMe(vinyl) → GeMe⁻ + C2H3", "ωB97M-V": 2.47, "PBE0-D3(BJ)": 2.27, "r²SCAN-D4": 2.03, "B2GP-PLYP-D3(BJ)": 2.48, "CCSD(T)": 2.38}, {"member": "e⁻ + GeMe2(vinyl) → GeMe2⁻ + C2H3", "ωB97M-V": 1.93, "PBE0-D3(BJ)": 1.94, "r²SCAN-D4": 1.79, "B2GP-PLYP-D3(BJ)": 2.01, "CCSD(T)": 1.94}, {"member": "e⁻ + GeMe3(vinyl) → GeMe3⁻ + C2H3", "ωB97M-V": 2.56, "PBE0-D3(BJ)": 2.57, "r²SCAN-D4": 2.37, "B2GP-PLYP-D3(BJ)": 2.64, "CCSD(T)": 2.58}], "agreement": {"margin": 0.05, "all methods": {"on_each_member's_sign": {"agree": 4, "disagree": 0}, "on_each_pair's_order": {"agree": 6, "disagree": 0}}, "PBE0-D3(BJ) against ωB97M-V": {"on_each_member's_sign": {"agree": 4, "disagree": 0}, "on_each_pair's_order": {"agree": 6, "disagree": 0}, "mean_difference": -0.085, "mean_absolute_difference_as_percent_of_the_mean_size": 4.3, "mean_absolute_difference_in_changes_between_members_as_percent_of_their_mean_size": 30.3}, "r²SCAN-D4 against ωB97M-V": {"on_each_member's_sign": {"agree": 4, "disagree": 0}, "on_each_pair's_order": {"agree": 6, "disagree": 0}, "mean_difference": -0.283, "mean_absolute_difference_as_percent_of_the_mean_size": 12.8, "mean_absolute_difference_in_changes_between_members_as_percent_of_their_mean_size": 40.5}, "B2GP-PLYP-D3(BJ) against ωB97M-V": {"on_each_member's_sign": {"agree": 4, "disagree": 0}, "on_each_pair's_order": {"agree": 6, "disagree": 0}, "mean_difference": 0.0525, "mean_absolute_difference_as_percent_of_the_mean_size": 2.4, "mean_absolute_difference_in_changes_between_members_as_percent_of_their_mean_size": 9.5}, "CCSD(T) against ωB97M-V": {"on_each_member's_sign": {"agree": 4, "disagree": 0}, "on_each_pair's_order": {"agree": 6, "disagree": 0}, "mean_difference": -0.0525, "mean_absolute_difference_as_percent_of_the_mean_size": 3.1, "mean_absolute_difference_in_changes_between_members_as_percent_of_their_mean_size": 23.1}}}]}